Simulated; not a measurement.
{"formula": "ScMn5Ga7", "space_group": "Imm2", "property": "altermagnetism and spin splitting", "method": {"name": "r²SCAN", "program": "dft", "known_error": "Its classing of a given order agreed with a second analysis for all 137 antiferromagnets in our tests, so it is as sure as the calculated order and structure."}, "notes": ["The remaining notes are on the crystal's structure and ground state.", "A non-collinear magnetic order, of which none was calculated, may be lower.", "r²SCAN can give a metal moments that are too large, or that the real one lacks, and can choose the wrong order.", "r²SCAN's large moments on Mn made several metals' volumes over 5% too large in our tests."], "caution": "The crystal's structure or ground state is in some doubt; see the notes after the results.", "values": {"is_altermagnet": false, "largest_spin_moment_within_a_sphere_μB": 3.52}, "structure": {"cell": {"a": 5.235, "b": 8.804, "c": 8.654}, "sites": [["Sc", "2a", 0, 0, 0], ["Mn", "2b", 0, 0.5, 0.2503], ["Mn", "8e", 0.2471, 0.2512, 0.7433], ["Ga", "2a", 0, 0, 0.3348], ["Ga", "2a", 0, 0, 0.6539], ["Ga", "2b", 0, 0.5, 0.7314], ["Ga", "4d", 0, 0.3049, 0.4878], ["Ga", "4d", 0, 0.3307, -0.0013]], "relaxed_in": "r²SCAN", "starting_structure": "a calculated one from the Alexandria database"}, "ground_state": {"method": "r²SCAN", "program": "dft", "energy_above_hull_meV_per_atom": 78, "magnetic_order": "antiferromagnetic", "kind_of_order_is_decided_in_this_method": false}, "notes_on_the_results": {"notes": ["In the calculated order, spins are opposed in all of the Mn1–Mn2 pairs at 2.58 Å and in all of the Mn2–Mn2 pairs at 2.59 Å. An element's sites are numbered as they come in the structure. The real crystal's pattern can be another.", "It isn't an altermagnet, since a translation takes one spin's atoms to the other's, which makes the two spins' bands the same at every k-point. None of the orders that were searched is one.", "The remaining notes are on the crystal's structure and ground state.", "The magnetic order is undecided, since the lowest states are too close to rank with confidence.", "In its magnetic order, a distortion strains the crystal by up to 0.5% and shifts atoms by up to 0.07 Å, which is averaged out in the structure that is given."]}}